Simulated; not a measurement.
{"formula": "Nb3P", "space_group": "I-4", "property": "Bader charges", "method": {"name": "r²SCAN, with Bader's analysis of the density", "program": "our DFT code", "known_error": "In our tests on over 100 crystals, our DFT code's and VASP's mean charges of an element differed by 0.01 e in the median, and by about 0.3 e at most, in perchlorates, where our DFT code's match a calculation with all the electrons."}, "notes": ["Sites are numbered by element in the order of the structure's list, and are given only where an element's atoms differ by 0.05 e or more.", "A Bader charge is not an oxidation state: in a salt it's usually smaller, and in an alloy it also counts how the atoms share the space.", "Our own script averages the atoms' charges, and gives any maximum of the density on a bond between two like atoms of a non-metal or metalloid to those atoms.", "Electrons between the atoms, as in an electride, count as an atom's unless the density has a maximum there.", "The remaining notes are on the crystal's structure and ground state.", "A real form can lie above another if it is made at high pressure or temperature. DFT can also misrank two forms, as r²SCAN puts rutile above anatase, and hcp Co above bcc."], "structure": {"cell": {"a": 10.195, "c": 5.073}, "sites": [["Nb", "8g", 0.0166, 0.1418, 0.2356], ["Nb", "8g", 0.0841, 0.5984, 0.0068], ["Nb", "8g", 0.1885, 0.7171, 0.5073], ["P", "8g", 0.0299, 0.2075, 0.7345]], "relaxed_in": "r²SCAN", "starting_structure": "a calculated one from the Materials Project"}, "values": {"mean_charges_e": {"Nb": 0.57, "P": -1.71}, "charges_of_unlike_sites_e": {"Nb1": 0.75, "Nb2": 0.47, "Nb3": 0.5}, "mean_basin_volumes_Å3": {"Nb": 16.0, "P": 17.9}}, "ground_state": {"method": "r²SCAN", "program": "our DFT code", "energy_above_hull_meV_per_atom": 28, "magnetic_order": "none"}, "notes_on_the_results": {"notes": ["The remaining notes are on the crystal's structure and ground state.", "The crystal lies 28 meV per atom above another structure of this formula, one from the Materials Project in space group P4_2/n."]}, "run_times": {"this_property": ["Our DFT code, r²SCAN single point with Bader charges (16 atoms, 320 k-points): 21 s on 16 vCPUs (AMD EPYC)."]}}